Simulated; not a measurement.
{"material": "amorphous SiO₂/largely crystalline HfO₂ with an oxide layer of 75% Al and 25% Sr", "family": "dipole layers between amorphous silica and largely crystalline hafnia", "design": {"dopant": "Al", "codopant": "Sr", "share": 25}, "added_cations_1e14_per_cm2": {"Al": 5.44, "Sr": 1.81}, "method": "Learned potentials made this structure. NEP89 quenched the two films, and PET-MAD relaxed them, and then, with every mass set to 25 u, melted the middle of the stack at 5000 K, held it at 3200 K for 4.5 ps, cooled it to 1400 K in 9 ps and then to 100 K, and relaxed it. r²SCAN at 500 eV (PAW, Γ point, dipole correction) then relaxed it for up to 12 steps, towards 0.12 eV/Å. Atoms tagged 0 stayed where the potentials put them, and those tagged 2 moved as one body. The undoped stacks' and crystalline oxides' values were calculated beforehand in the DFT code, with the same PAW files. A threshold shift is the vacuum step of a blank, which is the same stack with a layer of HfO₂, less this stack's.", "check_against_measurements": "This method missed its check: for six elements, differences between mean shifts were 0.32 V off, where 0.25 was allowed and predicting no change gives 0.44. That supports a large change's direction, and not its size. The other quantities are unchecked. Measured with Al alone, in other stacks: +40 mV for each 10¹⁴/cm² (Suarez-Segovia et al., IEEE Electron Device Letters), and +0.12 V for 0.56 nm of its oxide (Zheng et al., IEEE Transactions on Electron Devices, 2022). Measured with Sr alone, in other stacks: the most negative of five caps of unknown dose (Kirsch et al., Applied Physics Letters, 2008), whose shifts were 0.25 to 0.6 V in size (Sivasubramani et al., VLSI Symposium 2007).", "limits": "There is no silicon channel, gate metal or fixed charge, and the layer was put at the interface by hand. The potentials have no explicit long-range electrostatics. PET-MAD's energies favour large dipoles more than r²SCAN's do, so it probably exaggerates differences between layers. The slab's free faces can set its gap. The melt's height is fixed by an assumed volume for each oxide, which the added thickness mostly repeats.", "note": "This is one small glass. Its step scatters from glass to glass by 0.6 to 1.2 V, depending on the layer, so only the mean of many is a prediction. A state's shares are as the DFT code divides it among the atoms, and another division would give other shares.", "zero_of_the_shifts": "The blank only adds HfO₂ to HfO₂, which should shift nothing, yet its vacuum step lies 0.26 ± 0.05 V from that of the stack with no layer, for an unknown cause. So the zero of these shifts is unsure by about that much, and those from the blank were mostly more negative than the measured ones. This layer's mean shift is negative from the blank and positive from the stack with no layer, so the calculation doesn't show which way it moves a threshold.", "threshold_shift_of_all_cells_V": {"mean": -0.218, "standard_error": 0.081, "cells": 128, "mean_from_the_stack_with_no_layer": 0.046}, "r2SCAN": {"vacuum_step_hafnia_less_silica_eV": -1.588, "slab_gap_eV": 3.883, "highest_filled_state_shares": {"O": 0.95, "Si": 0.04, "Hf": 0.0, "Al": 0.0, "Sr": 0.01}, "lowest_empty_state_shares": {"O": 0.4, "Si": 0.0, "Hf": 0.6, "Al": 0.0, "Sr": 0.0}, "threshold_shift_V": 0.018, "largest_force_left_eV_per_angstrom": 0.094, "dopants": {"Al": {"effective_coordination_number": 3.93, "oxygen_bond_angstrom": 1.772, "share_of_its_oxygens_on_Si": 0.35, "share_of_its_oxygens_on_Hf": 0.41}, "Sr": {"effective_coordination_number": 4.96, "oxygen_bond_angstrom": 2.465, "share_of_its_oxygens_on_Si": 0.7, "share_of_its_oxygens_on_Hf": 0.0}}, "Si_O_Si_bridges": 44, "oxygens_on_one_Si": 8, "O_O_bonds": 0}, "structure_from_the_learned_potentials": {"cell_angstrom": [10.5, 10.5, 28.0], "elements": "O Si Si O O Si Si O O Si O O O O O O Si Si O O O O O Si O O O O O Si O O Si Si Si O O O O O Si O Si O O Si O Si O O O O O O Si Si Si O Si O Si O O O O O Si Si Si O O O O O O O Hf O O Hf Hf O Hf O Hf O O Hf O O O Hf O O Hf O Hf O O Hf O O O O Hf O O O Hf Hf O O O Hf O Hf O Hf O O O Hf O Hf O Hf O O O Hf O O Hf O O Hf O Hf O O O Hf O O Al O Sr O O Al Al Al O O O Sr O O O O O Al Al", "tags": "0111011010010010000011001111000001011000110100110100011000110100110110001221211212112121121222211112112222122112222121112112211212111221221121221111111111111111111", "positions_angstrom": [[3.617, 1.126, 7.163], [0.337, 1.0, 11.273], [7.4, 0.568, 11.705], [6.165, 10.054, 11.501], [2.63, 7.328, 5.337], [6.859, 4.785, 10.597], [3.378, 1.357, 11.247], [6.095, 4.151, 5.574], [6.442, 4.432, 12.114], [1.507, 3.139, 5.96], [9.418, 0.23, 5.791], [1.839, 8.262, 9.75], [2.141, 4.634, 5.72], [0.182, 6.115, 5.783], [6.33, 3.314, 9.948], [10.441, 2.784, 5.627], [6.279, 2.517, 5.764], [1.749, 6.162, 6.113], [7.219, 9.412, 6.642], [8.988, 1.961, 7.714], [3.691, 10.402, 11.951], [8.065, 0.824, 10.205], [2.459, 2.173, 5.063], [8.832, 9.543, 6.743], [8.345, 10.28, 12.757], [4.619, 8.121, 10.987], [9.896, 7.522, 10.626], [1.47, 7.585, 12.303], [9.32, 8.074, 6.347], [2.61, 7.685, 8.432], [4.846, 8.746, 6.104], [6.202, 2.205, 7.363], [6.778, 5.261, 6.564], [9.088, 10.001, 14.177], [9.443, 6.507, 6.719], [0.07, 1.262, 9.706], [6.824, 1.89, 12.479], [1.699, 2.822, 7.554], [9.465, 6.393, 8.35], [7.808, 2.2, 5.312], [0.793, 8.25, 11.013], [5.997, 6.09, 10.201], [3.26, 8.761, 5.88], [0.51, 5.154, 10.225], [5.09, 1.649, 5.047], [9.194, 1.832, 6.089], [3.143, 1.514, 9.65], [4.913, 9.24, 12.119], [9.324, 9.931, 8.242], [8.401, 5.191, 10.44], [3.969, 6.852, 8.746], [2.619, 8.9, 7.358], [6.53, 4.688, 8.064], [0.518, 9.872, 11.482], [5.702, 3.086, 12.653], [3.077, 2.262, 8.19], [6.088, 8.315, 7.01], [6.265, 6.781, 6.519], [9.74, 6.018, 9.907], [9.864, 1.944, 12.142], [3.602, 1.123, 5.533], [4.344, 2.518, 11.811], [8.343, 5.433, 6.22], [1.749, 6.509, 7.72], [10.097, 8.72, 14.087], [8.116, 9.65, 15.396], [5.746, 3.326, 8.441], [9.161, 0.892, 8.966], [5.195, 7.361, 9.684], [5.972, 8.356, 8.642], [3.092, 10.142, 5.03], [4.138, 3.494, 8.291], [2.925, 3.15, 15.407], [0.494, 7.935, 20.946], [0.543, 9.686, 22.901], [8.659, 6.202, 15.413], [1.909, 9.684, 21.426], [0.606, 6.311, 14.952], [4.056, 4.033, 17.946], [7.158, 2.678, 21.445], [0.408, 7.922, 18.789], [5.746, 0.933, 20.956], [8.257, 2.593, 17.097], [4.439, 9.604, 19.17], [9.749, 4.429, 22.537], [9.7, 9.624, 18.961], [8.602, 9.682, 22.967], [0.268, 4.382, 18.792], [1.681, 0.769, 17.195], [8.269, 4.428, 21.158], [2.021, 7.901, 17.489], [7.158, 6.179, 21.445], [3.344, 9.683, 22.961], [8.603, 6.182, 22.966], [1.908, 2.684, 21.424], [6.978, 9.689, 19.24], [5.685, 8.005, 18.754], [1.62, 4.507, 17.282], [7.052, 4.449, 17.365], [7.161, 9.68, 21.44], [1.682, 6.128, 19.301], [4.522, 8.619, 16.759], [5.788, 2.678, 22.917], [5.742, 4.427, 20.958], [1.908, 6.185, 21.426], [3.024, 7.935, 21.142], [8.327, 2.619, 15.175], [8.272, 7.93, 21.153], [9.748, 7.931, 22.536], [5.717, 4.552, 18.864], [6.94, 6.221, 19.299], [5.743, 7.924, 20.958], [8.602, 2.678, 22.97], [9.75, 0.931, 22.535], [5.788, 6.176, 22.917], [3.048, 9.761, 17.749], [0.492, 4.433, 20.945], [5.71, 0.842, 18.856], [9.563, 2.716, 18.874], [9.484, 0.903, 17.172], [0.545, 2.684, 22.902], [2.74, 2.646, 17.246], [6.532, 2.69, 19.3], [4.491, 4.432, 22.539], [5.787, 9.68, 22.908], [2.943, 6.021, 17.538], [9.669, 6.181, 18.868], [3.026, 0.932, 21.14], [9.603, 4.391, 16.94], [4.491, 7.931, 22.539], [4.481, 6.385, 18.746], [7.137, 7.883, 17.355], [0.258, 0.936, 18.756], [3.022, 4.436, 21.143], [0.544, 6.182, 22.903], [8.282, 9.734, 17.417], [0.497, 0.938, 20.945], [4.492, 0.931, 22.537], [1.69, 9.705, 19.303], [1.634, 2.651, 19.187], [8.275, 0.93, 21.15], [8.215, 6.144, 17.462], [3.345, 2.683, 22.953], [3.345, 6.185, 22.958], [9.975, 4.927, 15.268], [9.748, 8.022, 17.006], [1.747, 10.106, 13.779], [10.371, 3.824, 14.019], [2.786, 5.33, 13.458], [9.518, 2.313, 13.908], [4.27, 7.876, 15.141], [3.793, 4.49, 14.637], [4.966, 8.654, 13.622], [1.826, 1.596, 11.793], [4.043, 6.057, 15.696], [1.262, 4.085, 12.052], [10.143, 0.728, 14.399], [6.982, 0.93, 17.331], [5.162, 3.549, 14.071], [2.612, 8.149, 14.695], [4.129, 1.164, 17.682], [1.911, 6.804, 13.812], [9.844, 7.531, 15.312]]}, "structure_after_r2SCAN": {"cell_angstrom": [10.5, 10.5, 28.0], "elements": "O Si Si O O Si Si O O Si O O O O O O Si Si O O O O O Si O O O O O Si O O Si Si Si O O O O O Si O Si O O Si O Si O O O O O O Si Si Si O Si O Si O O O O O Si Si Si O O O O O O O Hf O O Hf Hf O Hf O Hf O O Hf O O O Hf O O Hf O Hf O O Hf O O O O Hf O O O Hf Hf O O O Hf O Hf O Hf O O O Hf O Hf O Hf O O O Hf O O Hf O O Hf O Hf O O O Hf O O Al O Sr O O Al Al Al O O O Sr O O O O O Al Al", "tags": "0111011010010010000011001111000001011000110100110100011000110100110110001221211212112121121222211112112222122112222121112112211212111221221121221111111111111111111", "positions_angstrom": [[3.617, 1.126, 7.163], [0.402, 0.99, 11.205], [7.452, 0.563, 11.61], [6.239, 10.03, 11.381], [2.63, 7.328, 5.337], [6.888, 4.781, 10.572], [3.445, 1.346, 11.237], [6.095, 4.151, 5.574], [6.496, 4.424, 12.092], [1.507, 3.139, 5.96], [9.418, 0.23, 5.791], [1.839, 8.284, 9.719], [2.141, 4.634, 5.72], [0.182, 6.115, 5.783], [6.347, 3.308, 9.938], [10.441, 2.784, 5.627], [6.279, 2.517, 5.764], [1.749, 6.162, 6.113], [7.219, 9.412, 6.642], [8.988, 1.961, 7.714], [3.791, 10.398, 11.934], [8.1, 0.875, 10.136], [2.459, 2.173, 5.063], [8.832, 9.543, 6.743], [8.443, 10.263, 12.597], [4.634, 8.106, 10.97], [9.924, 7.508, 10.647], [1.588, 7.624, 12.239], [9.32, 8.074, 6.347], [2.61, 7.685, 8.432], [4.846, 8.746, 6.104], [6.202, 2.205, 7.363], [6.778, 5.261, 6.564], [9.197, 9.996, 14.002], [9.443, 6.507, 6.719], [0.152, 1.23, 9.63], [6.87, 1.853, 12.415], [1.699, 2.822, 7.554], [9.465, 6.393, 8.35], [7.808, 2.2, 5.312], [0.819, 8.256, 10.989], [6.009, 6.079, 10.185], [3.26, 8.761, 5.88], [0.541, 5.165, 10.2], [5.09, 1.649, 5.047], [9.194, 1.832, 6.089], [3.191, 1.509, 9.644], [5.014, 9.234, 12.056], [9.324, 9.931, 8.242], [8.425, 5.197, 10.426], [3.969, 6.852, 8.746], [2.619, 8.9, 7.358], [6.53, 4.688, 8.064], [0.553, 9.87, 11.433], [5.786, 3.061, 12.619], [3.077, 2.262, 8.19], [6.088, 8.315, 7.01], [6.265, 6.781, 6.519], [9.763, 6.017, 9.9], [9.922, 1.974, 12.005], [3.602, 1.123, 5.533], [4.381, 2.527, 11.812], [8.343, 5.433, 6.22], [1.749, 6.509, 7.72], [10.2, 8.714, 13.904], [8.205, 9.649, 15.199], [5.746, 3.326, 8.441], [9.211, 0.898, 8.937], [5.206, 7.346, 9.669], [5.972, 8.356, 8.642], [3.092, 10.142, 5.03], [4.138, 3.494, 8.291], [2.995, 3.135, 15.167], [0.626, 7.914, 20.697], [0.675, 9.665, 22.652], [8.803, 6.167, 15.187], [2.041, 9.664, 21.177], [0.759, 6.3, 14.782], [4.197, 3.995, 17.704], [7.29, 2.657, 21.196], [0.54, 7.905, 18.549], [5.878, 0.912, 20.707], [8.373, 2.574, 16.906], [4.571, 9.591, 18.952], [9.881, 4.408, 22.288], [9.838, 9.602, 18.739], [8.733, 9.661, 22.718], [0.408, 4.359, 18.557], [1.816, 0.733, 16.934], [8.401, 4.407, 20.909], [2.171, 7.872, 17.294], [7.289, 6.158, 21.195], [3.476, 9.662, 22.712], [8.735, 6.161, 22.717], [2.04, 2.663, 21.175], [7.108, 9.667, 18.991], [5.812, 7.981, 18.508], [1.762, 4.491, 17.053], [7.184, 4.432, 17.123], [7.293, 9.659, 21.191], [1.816, 6.094, 19.07], [4.696, 8.546, 16.617], [5.919, 2.657, 22.668], [5.874, 4.407, 20.709], [2.039, 6.164, 21.177], [3.156, 7.914, 20.893], [8.462, 2.632, 14.986], [8.404, 7.909, 20.904], [9.88, 7.91, 22.287], [5.855, 4.525, 18.62], [7.086, 6.191, 19.05], [5.875, 7.903, 20.709], [8.734, 2.657, 22.721], [9.882, 0.91, 22.286], [5.92, 6.156, 22.668], [3.19, 9.74, 17.533], [0.624, 4.412, 20.696], [5.842, 0.821, 18.606], [9.701, 2.695, 18.656], [9.616, 0.886, 16.953], [0.677, 2.663, 22.653], [2.872, 2.614, 17.003], [6.692, 2.664, 19.043], [4.623, 4.411, 22.29], [5.919, 9.66, 22.658], [3.085, 5.987, 17.361], [9.812, 6.169, 18.635], [3.158, 0.911, 20.891], [9.742, 4.375, 16.739], [4.623, 7.91, 22.29], [4.627, 6.338, 18.564], [7.286, 7.854, 17.124], [0.398, 0.914, 18.512], [3.154, 4.416, 20.894], [0.676, 6.161, 22.654], [8.413, 9.714, 17.202], [0.629, 0.917, 20.696], [4.624, 0.91, 22.288], [1.827, 9.702, 19.058], [1.776, 2.623, 18.935], [8.406, 0.91, 20.901], [8.349, 6.115, 17.237], [3.477, 2.662, 22.704], [3.477, 6.164, 22.709], [10.134, 4.908, 15.076], [9.892, 8.015, 16.774], [1.858, 10.093, 13.716], [10.574, 3.793, 13.863], [2.992, 5.364, 13.299], [9.666, 2.319, 13.755], [4.449, 7.826, 14.998], [3.935, 4.482, 14.498], [5.156, 8.642, 13.545], [1.89, 1.545, 11.776], [4.215, 6.024, 15.545], [1.492, 4.075, 11.917], [10.255, 0.716, 14.227], [7.111, 0.907, 17.09], [5.314, 3.5, 14.066], [2.788, 8.133, 14.591], [4.264, 1.133, 17.431], [2.085, 6.804, 13.689], [9.97, 7.498, 15.091]]}, "run_times": ["melt and quench of 2 cells with the learned potential PET-MAD, 64 runs (163 atoms): 3,071 to 5,896 s each on 4 vCPUs (AMD EPYC, Intel Xeon).", "r²SCAN relaxation, 128 runs (163 atoms): 116 to 960 s each on 16 vCPUs (AMD EPYC, Intel Xeon).", "HSE06 single point, 4 runs (163 atoms): 497 to 855 s each on 16 vCPUs (AMD EPYC, Intel Xeon)."]}